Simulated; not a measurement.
{"formula": "LiPbNpCl6", "space_group": "P-31c", "property": "orbital make-up of the electronic states", "method": {"name": "r²SCAN+U (U = 1 eV on Np), with Löwdin's projections of the states", "program": "dft", "known_error": "We haven't tested it with a U on an f shell, and without a U another choice of orbitals often changes a share by 10 to 60% of itself, and typically moves a centre by 0.1 eV, or by 0.3 for an early metal's d and 0.7 for a metal's p."}, "notes": ["The DFT code projects the states on free atoms' orbitals, made orthogonal by Löwdin's method, and our own script averages over energy, so counts and shares are approximate.", "A shell's centre is the mean energy of the middle 80% of its filled states, over all its element's atoms, and its marks are the means around their 10% and 90% points. Its count includes its share of the bonds, so a formally empty shell has one too.", "Energies are from the valence-band top, and states are counted down to −12 eV, or −17 for Pb 6s, Pb 6p, Np 6d and Cl 3p. A shell may have gaps between its marks, so its centre is a mean and needn't be a level. Weight in a distant band can pull a mark far out, and the centre too.", "The U lowers the filled states of the shell that it acts on and raises the empty ones, so these figures depend on its size.", "In reality the 5f states of Np are much changed by spin–orbit coupling and by correlation, which are left out, so their figures are only a rough guide.", "The shares of the highest filled and the lowest empty state are means over any states that are degenerate with them. Those within 0.3 eV can differ, since a flatter band nearby can outweigh that state.", "The rest of the states lies in shells that aren't named, such as most elements' outer s, or in no orbital, as between the atoms. Most metals' empty p shells aren't projected on, so their neighbours' counts and shares take in part of that weight.", "The d shell of Np is wide enough to take in part of the neighbours' states, so its weight in the filled states can be too high.", "These states are calculated without spin–orbit coupling, which would split Pb 6p.", "The remaining notes are on the crystal's structure and ground state.", "The ground state's moments on neptunium are the spins alone, without the orbital moments that spin–orbit coupling brings. The real moments on neptunium, and their order, may be quite different, or they may vanish.", "With spin–orbit coupling a gap in r²SCAN+U is usually too narrow, so it needn't be nearer the real one than the gap without.", "r²SCAN+U can choose the wrong magnetic order, or give one to a crystal that really has none."], "caution": "The crystal's structure or ground state is in some doubt; see the notes after the results.", "values": {"filled_shells": {"Pb 6s": {"electrons_per_atom": 2.0, "centre_eV": -7.39, "lower_mark_eV": -8.6, "upper_mark_eV": -2.1}, "Pb 6p": {"electrons_per_atom": 1.1, "centre_eV": null, "lower_mark_eV": null, "upper_mark_eV": -3.2}, "Np 6d": {"electrons_per_atom": 1.6, "centre_eV": null, "lower_mark_eV": null, "upper_mark_eV": -2.8}, "Np 5f": {"electrons_per_atom": 4.2, "centre_eV": -0.35, "lower_mark_eV": -2.1, "upper_mark_eV": -0.1}, "Cl 3p": {"electrons_per_atom": 5.5, "centre_eV": -3.22, "lower_mark_eV": -4.4, "upper_mark_eV": -2.3}}, "shares_within_0.3_eV_of_the_valence_band_top_percent": {"Np 5f": 90, "Cl 3p": 9, "the rest": 1}, "shares_within_0.3_eV_of_the_conduction_band_bottom_percent": {"Np 5f": 87, "Pb 6p": 6, "Cl 3p": 3, "Np 6d": 2, "the rest": 2}, "shares_of_the_highest_filled_state_percent": {"Np 5f": 83, "Cl 3p": 15, "Pb 6s": 2, "the rest": 1}, "shares_of_the_lowest_empty_state_percent": {"Np 5f": 86, "Pb 6p": 8, "Cl 3p": 2, "Np 6d": 1, "the rest": 3}, "other_spins_edge_below_the_valence_band_top_eV": 1.61, "other_spins_edge_above_the_conduction_band_bottom_eV": 0.36, "top_and_bottom_have_opposite_spins": false}, "structure": {"cell": {"a": 6.803, "c": 12.687}, "sites": [["Li", "2c", "1/3", "2/3", 0.25], ["Pb", "2b", 0, 0, 0], ["Np", "2d", "2/3", "1/3", 0.25], ["Cl", "12i", 0.017, 0.361, 0.1299]], "relaxed_in": "r²SCAN+U (U = 1 eV on Np)", "starting_structure": "a calculated one from the Alexandria database"}, "ground_state": {"method": "r²SCAN+U", "program": "dft", "energy_above_hull_meV_per_atom": 59, "magnetic_order": "ferromagnetic", "kind_of_order_is_decided_in_this_method": false}, "notes_on_the_results": {"notes": ["Part of Pb 6p lies far down, among the s bands, which pull its lower mark down to −15.3 eV, and can pull its centre too, which comes out at −5.56 eV, so neither is given as a value.", "Part of Np 6d lies far down, among the s bands, which pull its lower mark down to −15.5 eV, and can pull its centre too, which comes out at −5.82 eV, so neither is given as a value.", "The remaining notes are on the crystal's structure and ground state.", "The magnetic order is undecided, since the lowest states are too close to rank with confidence.", "The gap depends on the order: in r²SCAN+U and on the same k-points, another state, with opposed spins and no net moment, has a gap that is 0.06 eV wider.", "The electrons with a U may settle in several states, and this is the lowest that a search found in this cell."]}, "run_times": {"this_property": ["r²SCAN+U single point with density of states (18 atoms, 75 k-points, 500-point k-mesh for the density of states, spin-polarised): 73 s on 16 vCPUs (Intel Xeon)."]}}